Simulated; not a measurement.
{"formula": "FeWO4", "space_group": "P2/c", "property": "band gap and magnetic moments under pressure", "method": {"name": "r²SCAN+U (U = 2.5 eV on Fe and 3 eV on W), from cells of slightly less and more volume with the shape and atoms relaxed, at 0 K", "program": "dft", "known_error": "In our tests of r²SCAN on nine mostly stiff crystals without moments, the gap's dE/d ln V was on average 1.0 eV from the measured one and its dE/dP 7 meV per GPa, though a soft crystal's error per GPa can be many times that, and those tests say nothing of a magnet's slopes."}, "notes": ["The slopes leave out spin–orbit coupling, which can change them.", "The remaining notes are on the crystal's structure and ground state.", "In our tests on oxides, the gap in r²SCAN with a U missed measured ones by 0.5 eV on average, and was about as often too wide as too narrow.", "r²SCAN+U can choose the wrong magnetic order, or give one to a crystal that really has none."], "caution": "Some of these results are doubtful; see the notes after them.", "structure": {"cell": {"a": 4.763, "b": 5.686, "c": 4.995, "beta": 90.15}, "sites": [["Fe", "2e", 0, 0.1718, 0.25], ["W", "2f", 0.5, 0.6799, 0.25], ["O", "4g", 0.2456, 0.1247, 0.6069], ["O", "4g", 0.2888, 0.3911, 0.0652]], "relaxed_in": "r²SCAN+U (U = 2.5 eV on Fe and 3 eV on W)", "starting_structure": "a measured one from the Crystallography Open Database"}, "values": {"gap_slope_with_pressure_meV_per_GPa": -25.3, "gap_slope_with_log_volume_eV": 3.97, "least_direct_gap_slope_with_log_volume_eV": 3.82, "log_moment_slope_with_log_volume": 0.08, "hydrostatic_bulk_modulus_GPa": 157}, "measured": ["The measured bulk modulus is 136 GPa, by x-ray diffraction under pressure, on a powdered natural crystal (Diaz-Anichtchenko et al., Inorganic Chemistry, 2024).", "A bulk modulus that is fitted to volumes under pressure depends on how fast the fit lets it rise with pressure, and can be off by several per cent. At room temperature it also tends to lie below its value at 0 K.", "Measured: bulk modulus 136 GPa (powder, high-pressure XRD to 20 GPa)."], "ground_state": {"method": "r²SCAN+U", "program": "dft", "energy_above_hull_meV_per_atom": 0, "band_gap_eV": 1.82, "band_gap_with_spin_orbit_eV": 1.79, "magnetic_order": "antiferromagnetic"}, "notes_on_the_results": {"notes": ["With 2% less and more volume (steps of 0.02 in ln V), and the shape and atoms relaxed, in the same magnetic order, the pressure changes by +3.29 and −2.98 GPa, which is a bulk modulus of 157 GPa. Each 1% of volume changes a by 0.37%, b by 0.37% and c by 0.26%, and the angles too.", "The r²SCAN+U gap changes by −76 meV when squeezed and by +82 meV when stretched, so dE/d ln V is 3.97 eV and dE/dP is −25.3 meV per GPa.", "The least direct gap changes by −73 meV when squeezed and by +80 meV when stretched, so its dE/d ln V is 3.82 eV and its dE/dP is −24.4 meV per GPa.", "The integral of the spin density's size, which is 0.65 μB per atom, changes by −0.17% when squeezed and by +0.16% when stretched, so d ln m/d ln V is 0.08.", "Its elastic constants didn't settle whether the structure is mechanically stable, and these results are for it with its symmetry kept.", "The remaining notes are on the crystal's structure and ground state.", "One compound that might be among its lowest competing phases, W₈O₂₁ (from the Materials Project, space group Pbam, with 116 atoms in its primitive cell), went uncalculated, so the energy above the hull may be too low.", "The lowest calculated mixture of competing phases rests on the fitted energy of Fe, with which that metal's compounds are usually off by 0.1 eV for each of its atoms, and seldom by over 0.3. Alloys and other metal-rich compounds of Fe are left out in r²SCAN+U, and one of them might lower the mixture."]}, "run_times": {"this_property": ["r²SCAN+U relaxation in a fixed cell, 7 runs (24 atoms, 144 k-points, spin-polarised): from 26 s (1 step) to 2.5 min (5 steps) on 16 vCPUs, summing to 8.6 min.", "r²SCAN+U single point with band energies, 3 runs (24 atoms, 144 k-points, bands at 45 k-points, spin-polarised): 25 to 34 s each on 16 vCPUs, summing to 84 s.", "Together these used 2.7 vCPU-hours."]}}